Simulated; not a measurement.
{"formula": "Sr2ZnN2", "space_group": "I4/mmm", "property": "lattice thermal conductivity", "of": {"temperature_K": 600}, "method": {"name": "the phonons' Boltzmann equation with three-phonon, four-phonon and isotope scattering, and wave-like tunnelling between branches, on forces from r²SCAN", "program": "The DFT code, phono3py 4.13 and FourPhonon 1.3, with our own scripts for the force constants", "known_error": "In our test of r²SCAN near 300 K on 7 crystals with such strongly damped phonons, it was typically a factor of 1.4 from the measured value, and mostly too low."}, "notes": ["The conductivity is a mean over directions, for the perfect lattice as it is at 0 K, whether or not that survives to this temperature.", "The force constants were fitted to the forces in 102 randomly displaced supercells, with Born charges found by perturbation theory with r²SCAN.", "The strongest bonds set the cubic forces' share, which says little of a loosely held atom.", "The carriers' medians are weighted by the heat that each mode carries, and that of the free path needn't be the product of the other two. These medians follow whichever modes still carry the heat, so more scattering can raise them.", "Branches are counted from the lowest at each wavevector.", "The phonons' mesh has 2,890 wavevectors, and a listed mode's share of the heat is that of all its equivalent wavevectors together. The modes nearest Γ also stand for the longer waves that the mesh misses, so their shares, and those of the lowest frequencies, depend on the mesh.", "Tunnelling between branches is in the conductivity, and is left out of the shares of the heat and of the medians.", "The grains' walls are taken to scatter every phonon. The values by axis within one grain have the bulk crystal's tunnelling.", "Wavevectors q are in the reciprocal axes of the conventional cell.", "The remaining notes are on the crystal's structure and ground state.", "The gap in r²SCAN is typically 20 to 30% too narrow, by our tests."], "caution": "Some of these results are doubtful; see the notes after them.", "values": {"conductivity_W_per_m_K": 3.5, "conductivity_by_axis_W_per_m_K": {"a": 3.2, "b": 3.2, "c": 4.1}, "isotopically_pure_conductivity_W_per_m_K": 3.5, "conductivity_in_100_nm_grains_W_per_m_K": 2.9, "conductivity_by_axis_within_one_100_nm_grain_W_per_m_K": {"a": 2.6, "b": 2.6, "c": 3.4}, "frequency_below_which_heat_is_carried_in_100_nm_grains_cm-1": {"50%": 88, "90%": 195}, "percent_of_heat_by_the_lowest_three_branches_in_100_nm_grains": 69, "lattice_thermal_diffusivity_mm2_per_s": 1.7, "isochoric_heat_capacity_MJ_per_m3_K": 2.09, "heat_carriers": {"median_free_path_nm": 10, "median_speed_km_per_s": 2.5, "median_lifetime_ps": 4.4, "percent_of_heat_capacity_that_carries_half_the_heat": 2.9}, "frequency_below_which_heat_is_carried_cm-1": {"50%": 75, "90%": 177}, "percent_of_heat_by_frequency_cm-1": {"0 to 50": 31, "50 to 100": 37, "100 to 150": 19, "150 to 200": 5, "200 to 250": 1, "250 to 300": 2, "300 to 350": 2, "over 350": 3}, "percent_of_heat_by_branch": {"1": 30, "2": 24, "3": 21, "4": 5, "5": 5, "6": 2, "7 to 15": 14}, "modes_that_carry_the_most_heat": [{"branch": 3, "at": "q = (1/17, 0, 1/5)", "equivalent_wavevectors": 8, "frequency_cm-1": 37, "speed_km_per_s": 5.3, "lifetime_ps": 16, "percent_of_heat": 2.7}, {"branch": 2, "at": "q = (1/17, 1/17, 0)", "equivalent_wavevectors": 4, "frequency_cm-1": 22, "speed_km_per_s": 3.0, "lifetime_ps": 99, "percent_of_heat": 2.6}, {"branch": 3, "at": "q = (1/17, 0, 0)", "equivalent_wavevectors": 4, "frequency_cm-1": 26, "speed_km_per_s": 5.1, "lifetime_ps": 27, "percent_of_heat": 2.4}, {"branch": 1, "at": "q = (1/17, 1/17, 1/5)", "equivalent_wavevectors": 8, "frequency_cm-1": 25, "speed_km_per_s": 2.9, "lifetime_ps": 47, "percent_of_heat": 2.1}, {"branch": 1, "at": "q = (1/17, 0, 0)", "equivalent_wavevectors": 4, "frequency_cm-1": 11, "speed_km_per_s": 2.3, "lifetime_ps": 91, "percent_of_heat": 1.6}, {"branch": 2, "at": "q = (1/17, 0, 1/5)", "equivalent_wavevectors": 8, "frequency_cm-1": 24, "speed_km_per_s": 3.5, "lifetime_ps": 17, "percent_of_heat": 1.2}, {"branch": 3, "at": "q = (1/17, 1/17, 1/5)", "equivalent_wavevectors": 8, "frequency_cm-1": 44, "speed_km_per_s": 4.8, "lifetime_ps": 8.2, "percent_of_heat": 1.0}, {"branch": 3, "at": "q = (1/17, 0, 2/5)", "equivalent_wavevectors": 8, "frequency_cm-1": 66, "speed_km_per_s": 5.9, "lifetime_ps": 6.0, "percent_of_heat": 1.0}], "heat_capacity_weighted_anharmonic_linewidth_percent_of_frequency": 5.0, "cubic_forces_at_classical_thermal_displacements_percent_of_harmonic": 26, "four_phonon_percent_of_heat_carrying_phonons_scattering": 13, "tunnelling_percent_of_conductivity": 7}, "structure": {"cell": {"a": 3.853, "c": 12.773}, "sites": [["Sr", "4e", 0, 0, 0.3415], ["Zn", "2a", 0, 0, 0], ["N", "4e", 0, 0, 0.1425]], "relaxed_in": "r²SCAN", "starting_structure": "a measured one from the Crystallography Open Database"}, "ground_state": {"method": "r²SCAN", "program": "dft", "energy_above_hull_meV_per_atom": 0, "magnetic_order": "none"}, "notes_on_the_results": {"notes": ["The conductivity would be 17% higher without four-phonon scattering, and 1% lower in the relaxation-time approximation.", "Our own correction for the longest sound waves, which phono3py's mesh samples poorly, gives 7% of the conductivity.", "Tunnelling isn't calculated again for the mean values without four-phonon scattering, with one isotope of each element and in grains, but is held at 0.26 W/(m K).", "By the fitted force constants, the lowest optical mode at Γ is 112 cm⁻¹, moving the atoms mostly perpendicular to c, with 92% of its kinetic energy on Sr; and the lowest mode of the waves that double the cell, at the zone-boundary point q = (0, 0, 1), is 47 cm⁻¹, moving the atoms mostly perpendicular to c, with 86% of its kinetic energy on Sr and 14% on N.", "At 600 K its phonons are strongly damped. Heat then also shifts their frequencies, which is left out, and can change the value by a third or more.", "A separate calculation of its harmonic spectrum, by frozen waves, found no imaginary mode at its own wavevectors."]}, "run_times": {"this_property": ["Drawing of randomly displaced supercells: 2 s on 4 vCPUs (Intel Xeon).", "r²SCAN single point, 98 runs: from 9 s (20 atoms, 12 k-points) to 23 s (30 atoms, 12 k-points) on 4 vCPUs (AMD EPYC), summing to 26 min.", "r²SCAN single point, 8 runs (30 atoms): from 9 s (18 k-points) to 20 s (36 k-points) on 16 vCPUs (AMD EPYC), summing to 1.8 min.", "r²SCAN DFPT permittivity and Born charges with their ground state (5 atoms, 243 k-points, further k-points of its own for the field's response): 24 s on 4 vCPUs (AMD EPYC).", "phono3py and FourPhonon, phonon Boltzmann transport with three-phonon scattering and randomly sampled four-phonon processes, after a fit of force constants to given forces (5 atoms, 2,890 three-phonon q-points): 2.5 min on 16 vCPUs (Intel Xeon).", "Together these used 2.9 vCPU-hours."]}}